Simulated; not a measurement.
{"formula": "Lu2Cu2O2SeS", "space_group": "P4mm", "property": "refractive index and optical absorption", "method": {"name": "r²SCAN by independent particles, moved to HSE06's gap, without excitons, local fields, phonons or spin–orbit coupling", "program": "dft", "known_error": "In our tests on 54 crystals with direct gaps over 1.2 eV, it missed the refractive index measured below the gap by 3% on average, while Abbe numbers were about a quarter too high, and absorption near the edge was often only half the measured."}, "notes": ["r²SCAN puts lutetium's filled 4f level too high, so it may form the valence top here or mix into it, where a real crystal's doesn't.", "The onsets share the error of HSE06's gap. In our tests on 80 compounds of Cu or Ag, HSE06 missed the measured gap by 0.35 eV on average, and was usually too narrow.", "The remaining notes are on the crystal's structure and ground state.", "r²SCAN puts Cu's and Ag's filled d levels too high, so such a compound's gap is typically 0.6 to 1.1 eV too narrow, and can close."], "caution": "Some of these results are doubtful; see the notes after them.", "structure": {"cell": {"a": 3.775, "c": 8.515}, "sites": [["Lu", "1a", 0, 0, 0], ["Lu", "1b", 0.5, 0.5, 0.2583], ["Cu", "2c", 0.5, 0, 0.6529], ["O", "2c", 0.5, 0, 0.129], ["Se", "1a", 0, 0, 0.4531], ["S", "1b", 0.5, 0.5, 0.8181]], "relaxed_in": "r²SCAN", "starting_structure": "a calculated one from the Open Quantum Materials Database"}, "values": {"refractive_index_at_long_wavelengths": 2.58, "electronic_permittivity": 6.66, "refractive_index_at_589_nm": 2.75, "refractive_index_at_589_nm_by_polarisation": {"across c": 2.81, "along c": 2.65}, "birefringence_at_long_wavelengths": 0.094, "birefringence_at_589_nm": 0.159, "abbe_number": null, "onset_of_direct_absorption_at_1_per_μm_eV": 2.39, "onset_above_band_gap_eV": 0.05, "onset_of_direct_absorption_at_10_per_μm_eV": 3.62, "direct_absorption_at_589_nm_per_μm": 0, "efficiency_of_an_ideal_solar_cell_0.5_μm_thick_by_direct_absorption_percent": 13.7}, "ground_state": {"method": "r²SCAN", "program": "dft", "energy_above_hull_meV_per_atom": 69, "magnetic_order": "none"}, "notes_on_the_results": {"notes": ["Every transition is moved up by 0.69 eV, which makes the least direct gap 2.35 eV, as in HSE06. That is also its band gap.", "The transition across r²SCAN's least direct gap, at Γ, is allowed: its Kane energy 2|p|²/m is 2.31 eV, as a mean over polarisations (3.5 across c and 0.00 along c). That is summed over the 2 transitions within about 0.03 eV of the lowest.", "Some polarisation reaches 1 per μm at 2.37 eV, and at 3.07 eV all of them do, a spread of 0.70 eV. By axis, it is first reached at 2.37 eV across c and 3.07 eV along c.", "Up to 9 eV, the mean ε₂, smoothed by 0.1 eV, has peaks of 9.1 at 5.3 eV, 8.0 at 5.9 eV and 9.9 at 7.1 eV.", "The mean index rises by 0.1648 from 656 to 486 nm, for an Abbe number of 10.6, which doesn't count, since the crystal absorbs at or near those wavelengths.", "Sunlight (AM1.5G) offers 8.3 mA/cm² above the band gap of 2.35 eV, of which a film 500 nm thick on a mirror, with no reflection at its front, absorbs 7.3. With only the radiative loss of a perfect absorber with that gap, a film's efficiency would be 13.7%.", "Spin–orbit coupling, which is left out, narrows the band gap by 0.06 eV, and may move the onsets by as much."]}, "run_times": {"this_property": ["HSE06 single point with band energies (8 atoms, 72 k-points, bands at 2 k-points): 34 s on 16 vCPUs (Intel Xeon).", "r²SCAN single point with independent-particle optics (8 atoms, 128 k-points, 97 bands, k·p interpolation between the k-points): 81 s on 4 vCPUs (Intel Xeon).", "r²SCAN single point with independent-particle optics (8 atoms, 128 k-points, 1 k-point for the optics, 23 empty bands): 27 s on 4 vCPUs (Intel Xeon).", "Together these used 16 vCPU-minutes."]}}